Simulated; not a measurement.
{"formula": "CoAl12", "space_group": "Im-3", "property": "electric field gradients and quadrupole couplings", "method": {"name": "r²SCAN", "program": "dft", "known_error": "In our tests on 74 crystals, 83 quadrupole couplings of various elements lay typically 10% from the measured ones, and within 25% four times in five, though small ones can be far off."}, "notes": ["The gradients are for atoms at rest. Vzz is the tensor's principal value of largest size. A coupling is the size of eQVzz/h, for the isotope's tabulated quadrupole moment Q (Stone, IAEA, INDC(NDS)-0833, 2021).", "The remaining notes are on the crystal's structure and ground state.", "r²SCAN puts the magnetic metals Cr, Fe and Co too low in energy beside many of their compounds, so one that has been made can seem unstable, most of all where that element is among its competing phases."], "structure": {"cell": {"a": 7.417}, "sites": [["Co", "2a", 0, 0, 0], ["Al", "24g", 0, 0.1873, 0.3053]], "relaxed_in": "r²SCAN", "starting_structure": "a guess, made by putting other elements into another crystal's structure, and relaxing or resizing it with learned potentials"}, "values": {"sites": {"Co": {"Vzz_1e21_V_per_m2": 0.0}, "Al": {"Vzz_1e21_V_per_m2": 0.7, "asymmetry": 0.16, "Vzz_axis": "at 70° to its shortest bond (to Co)", "isotope": "27Al", "quadrupole_coupling_size_MHz": 2.49, "highest_NQR_line_MHz": 0.742}}}, "ground_state": {"method": "r²SCAN", "program": "dft", "energy_above_hull_meV_per_atom": 67, "magnetic_order": "none"}, "notes_on_the_results": {"notes": ["By Löwdin's projections, Al's p orbital along the axis of Vzz holds 0.69 electrons, and the two across it 0.71 each on average. These counts move charge from anions to cations, so they compare only between sites with like neighbours, and to about 0.03 electron. In our tests an imbalance of under 0.2 electron followed the gradient poorly."]}, "run_times": {"this_property": ["r²SCAN single point with electric field gradients, 2 runs (13 atoms): 6 s (8×8×8 k-mesh) and 11 s (864 k-points) on 4 vCPUs (AMD EPYC).", "r²SCAN single point (13 atoms, 8×8×8 k-mesh): 9 s on 4 vCPUs (AMD EPYC).", "Together these used 1.7 vCPU-minutes."]}}